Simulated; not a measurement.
{"formula": "Na2HgPb", "space_group": "F-43m", "property": "Seebeck coefficient against doping and temperature", "of": {"carriers": "electrons"}, "method": {"name": "Boltzmann equation at a constant relaxation time, on r²SCAN's bands with spin–orbit coupling", "program": "The DFT code and BoltzTraP2 26.3.1", "known_error": "In our tests on six undoped semimetals at 300 K, it had the wrong sign in four, and missed the measured coefficients by 9 to 177 μV/K. In later tests with the DFT code on ScAs and WSi₂, whose bands overlap by over 1 eV, it had the right signs, and missed their small coefficients by up to 7 μV/K. Our only test on a doped crystal whose bands overlap by over 0.1 eV in r²SCAN was Cu₃SbSe₄, which is really a semiconductor, and there it missed measured coefficients by up to 340 μV/K."}, "notes": ["Each mass is that of one parabolic band with as many electrons and the same conductivity or Seebeck coefficient. Those are of the electrons alone, and count the undoped crystal's own among them.", "While one sign of carrier conducts, the coefficient depends on how the relaxation time changes with energy, and not on its length. The second set of values has scattering in proportion to the density of states, which in doped crystals missed measurements by more, nearly always falling short, and sometimes had the wrong sign. Among undoped semimetals it had the measured sign in CoSi, NbP, NbAs, TaAs and ScAs, but on r²SCAN's bands not in Fe₂VAl.", "Doping only moves the Fermi level in the static crystal's bands, which is crude at 10²¹ per cm³. Phonon drag and polarons are left out, and whether the crystal can be so doped or so heated isn't calculated."], "caution": "Some of these results are doubtful; see the notes after them.", "structure": {"cell": {"a": 7.365}, "sites": [["Na", "4a", 0, 0, 0], ["Na", "4c", 0.25, 0.25, 0.25], ["Hg", "4b", 0.5, 0.5, 0.5], ["Pb", "4d", 0.75, 0.75, 0.75]], "relaxed_in": "r²SCAN", "starting_structure": "a calculated one from the Materials Cloud three-dimensional crystals database, as copied in the data set Massive Atomic Diversity"}, "values": {"net_doping_per_cm3": [1e+18, 1e+19, 1e+20, 1e+21], "seebeck_coefficient_microvolt_per_K": {"300 K": [-16, -16, -16, -24], "600 K": [-32, -32, -34, -47], "900 K": [-47, -48, -51, -67]}, "seebeck_coefficient_with_scattering_by_density_of_states_microvolt_per_K": {"300 K": [-7, -7, -6, 17], "600 K": [-6, -5, -4, 18], "900 K": [-1, -1, 0, 15]}, "conductivity_over_relaxation_time_1e18_per_ohm_m_s": {"300 K": [79, 80, 84, 130], "600 K": [81, 81, 85, 130], "900 K": [83, 84, 87, 130]}, "undoped_seebeck_coefficient_microvolt_per_K": {"300 K": -16, "600 K": -32, "900 K": -47}, "undoped_seebeck_coefficient_with_scattering_by_density_of_states_microvolt_per_K": {"300 K": -7, "600 K": -6, "900 K": -1}, "undoped_conductivity_over_relaxation_time_1e18_per_ohm_m_s": {"300 K": 79, "600 K": 81, "900 K": 83}, "undoped_carriers_of_each_sign_per_cm3": {"300 K": 3.9e+20, "600 K": 4.2e+20, "900 K": 4.6e+20}, "fermi_level_above_the_conduction_band_bottom_eV": {"300 K": [0.26, 0.26, 0.28, 0.45], "600 K": [0.25, 0.25, 0.27, 0.44], "900 K": [0.24, 0.24, 0.26, 0.41]}, "conductivity_mass_in_electron_masses": {"300 K": [0.24, 0.24, 0.25, 0.31], "600 K": [0.25, 0.25, 0.26, 0.31], "900 K": [0.27, 0.27, 0.27, 0.33]}, "seebeck_mass_in_electron_masses": {"300 K": [0.71, 0.71, 0.72, 1.2], "600 K": [0.78, 0.78, 0.8, 1.2], "900 K": [0.89, 0.9, 0.92, 1.3]}, "highest_power_factor_over_relaxation_time_1e10_W_per_m_K2_s": {"300 K": 7.6, "600 K": 28, "900 K": 58}, "doping_at_that_power_factor_per_cm3": {"300 K": 1e+21, "600 K": 1e+21, "900 K": 1e+21}, "seebeck_coefficient_at_that_power_factor_microvolt_per_K": {"300 K": -24, "600 K": -47, "900 K": -67}, "overlap_of_these_bands_eV": 1.16}, "ground_state": {"method": "r²SCAN", "program": "dft", "energy_above_hull_meV_per_atom": 18, "magnetic_order": "none"}, "notes_on_the_results": {"notes": ["The undoped crystal's own electrons and holes change the coefficient by 10 μV/K or more up to 10²⁰ per cm³ at 300 K, up to 10²¹ at 600 K and up to 10²¹ at 900 K, and the second set's often at heavier doping and lower temperature too. Those values hang on the overlap, and on giving electrons and holes the same relaxation time. r²SCAN can close a real gap. HSE06 gives these bands no gap.", "The bands have an overlap of 1.16 eV, against an overlap of 1.11 eV without spin–orbit coupling. A narrow gap or an overlap can change much with the method, and these results with it.", "Within 0.3 eV of their bottom, the conduction bands have minima at L (4 valleys). Valleys with a barrier of under 15 meV between them count as one.", "BoltzTraP2 interpolated the bands from 602 k-points that symmetry leaves distinct, and misses further points in and around the overlap by about 3 meV.", "If the real crystal has a gap, even HSE06 may leave it too narrow or closed, since the structure was relaxed without one, which can move the bonds that set it.", "The undoped values hang on the overlap, and the coefficient above all on the assumption that electrons and holes have the same relaxation time.", "The highest power factor is sought among the dopings of 10¹⁷ to 10²¹ per cm³ that give the coefficient the carriers' own sign, and leave the Fermi level within 0.5 eV of the overlap. At 300, 600 and 900 K it is still rising at one of those limits. At 300, 600 and 900 K its coefficient is under 100 μV/K in size, so the carriers' own conduction of heat would leave a poor thermoelectric.", "The remaining notes are on the crystal's structure and ground state.", "Spin–orbit coupling takes the ground state's density of states at the Fermi level from 0.14 to 0.11 per eV per atom."]}, "run_times": {"this_property": ["r²SCAN+SOC single point with band energies (4 atoms, 8×8×8 k-mesh, bands at 20 k-points): 15 s on 4 vCPUs (AMD EPYC).", "r²SCAN+SOC single point with band energies, 3 runs (4 atoms, 8×8×8 k-mesh): from 11 s (bands at 116 k-points) to 18 s (bands at 247 k-points) on 16 vCPUs (AMD EPYC), summing to 44 s.", "BoltzTraP2, band interpolation and Boltzmann transport (4 atoms, 8 bands, 602 irreducible k-points): 19 s on 4 vCPUs (Intel Xeon).", "BoltzTraP2, band interpolation and search for valleys (4 atoms, 8 bands, 602 irreducible k-points): 17 s on 4 vCPUs (Intel Xeon).", "Together these used 15 vCPU-minutes."]}}